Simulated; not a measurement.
{"formula": "Al6Am4PoO12", "space_group": "I-43m", "property": "magnetic ground state among collinear orders", "method": {"name": "r²SCAN", "program": "dft", "known_error": "On compounds of Ce, Yb and the actinides in our tests, it told rightly whether a magnet has a net moment or is an antiferromagnet in 29 of 41, and gave moments to 30 of 43 that have no magnetic order."}, "notes": ["The moments are spins alone, and a site's is that within a sphere whose radius is about 0.4 of its atom's shortest bond.", "The values with spin–orbit coupling rest on a further run, with no atom moved and the spins started along c. All the others leave it out.", "The polarisation is averaged over about 0.1 eV.", "Nearly all the compounds of Am and Po from which the hull is built are copies of like elements' compounds, so a missing competing phase is likelier than usual.", "A partly filled 5f shell has several states in r²SCAN, and a calculation can end in one that is up to 0.1 eV per atom above the lowest, with another gap and another ranking of the magnetic orders. In our tests, r²SCAN's volumes for metals with moments on americium ran from 4 to 15% too large. In our tests against measurement, r²SCAN bound trivalent americium too weakly, by about 0.8 eV for each Am atom, and tetravalent by 0.4. So it can make americium divalent where it really isn't.", "The moments on americium are the spins alone, without the orbital moment. In trivalent americium, the usual kind, the orbital moment cancels the spin, so americium may really have no moment.", "Without a U, r²SCAN can turn an insulating oxide or halide with moments into a metal.", "r²SCAN can give a metal moments that are too large, or that the real one lacks, and can choose the wrong order."], "caution": "Some of these results are doubtful; see the notes after them.", "structure": {"cell": {"a": 9.386}, "sites": [["Al", "12d", 0.25, 0.5, 0], ["Am", "8c", 0.2027, 0.2027, 0.2027], ["Po", "2a", 0, 0, 0], ["O", "24g", 0.1528, 0.1528, 0.456]], "relaxed_in": "r²SCAN", "starting_structure": "a guess, made by putting other elements into another crystal's structure, with its cell estimated from like compounds, by learned potentials and a fit to DFT's volumes"}, "values": {"magnetic_order": "ferromagnetic", "kind_of_order_is_decided_in_this_method": false, "net_moment_μB_per_formula_unit": 27.99, "magnetisation_T": 0.79, "site_moments_μB": {"Am": 6.19, "Po": -0.06}, "spin_polarisation_at_fermi_level_percent": 100, "with_spin_orbit": {"sizes_of_spin_moments_μB": {"Am": 6.01}, "net_spin_moment_μB_per_formula_unit": 27.42}, "without_it_on_the_same_k_points": {"sizes_of_spin_moments_μB": {"Am": 6.19}, "net_spin_moment_μB_per_formula_unit": 27.97}, "list_of_orders": [{"order": "parallel spins", "energy_meV_per_magnetic_atom": 0}, {"order": "spins opposed in half of the Am–Am pairs at 4.86 Å and none at 5.38 Å", "energy_meV_per_magnetic_atom": 1.1}, {"order": "spins opposed in half of the Am–Am pairs at 4.86 Å and half at 5.38 Å", "energy_meV_per_magnetic_atom": 1.7}, {"order": "spins opposed in 2/3 of the Am–Am pairs at 4.86 Å and 2/3 at 5.38 Å", "energy_meV_per_magnetic_atom": 2.4}, {"order": "spins opposed in all of the Am–Am pairs at 4.86 Å and none at 5.38 Å", "energy_meV_per_magnetic_atom": 2.7}]}, "ground_state": {"method": "r²SCAN", "program": "dft", "energy_above_hull_meV_per_atom": 0}, "notes_on_the_results": {"notes": ["By their coarse meshes of k-points, the list's energies can be several meV off.", "One spin's valence bands overlap the other's conduction bands, or nearly do, so the crystal isn't a half-metal. For that and for its polarisation, the Fermi level is found with no smearing, since smearing would put it beyond both of those edges.", "The magnetic order is undecided, since the lowest states are too close to rank with confidence. One of them has opposed spins and no net moment, and the values are for another.", "This is the lowest state found from six collinear starts. The list's distances and energies, per Am, are from rougher runs with fewer k-points, on the structure relaxed from parallel spins. With the full k-points, and relaxed only where that promised a gain, the best other state lies 1.1 meV per Am higher. The gap depends on the order: in r²SCAN and on the same k-points, another state, with opposed spins and no net moment, has a gap of 0.28 eV. The list leaves out further states, from +5.5 up.", "It isn't a half-metal: the majority spin has a gap of 0.39 eV, but the bands that touch have opposite spins. DFT can miss strong correlation in the 5f bands of americium, so the real states at the Fermi level may be quite different."]}}